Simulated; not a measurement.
{"formula": "CaMgAl", "space_group": "Pmmn", "property": "electric field gradients and quadrupole couplings", "method": {"name": "r²SCAN", "program": "dft", "known_error": "In our tests on 74 crystals, 83 quadrupole couplings of various elements lay typically 10% from the measured ones, and within 25% four times in five, though small ones can be far off."}, "notes": ["The gradients are for atoms at rest. Vzz is the tensor's principal value of largest size. A coupling is the size of eQVzz/h, for the isotope's tabulated quadrupole moment Q (Stone, IAEA, INDC(NDS)-0833, 2021)."], "caution": "Some of these results are doubtful; see the notes after them.", "values": {"sites": {"Ca": {"Vzz_1e21_V_per_m2": 0.14, "asymmetry": 0.91, "isotope": "43Ca", "quadrupole_coupling_size_MHz": 0.141, "highest_NQR_line_MHz": 0.028}, "Mg": {"Vzz_1e21_V_per_m2": 0.76, "asymmetry": 0.77, "isotope": "25Mg", "quadrupole_coupling_size_MHz": 3.68, "highest_NQR_line_MHz": 1.01}, "Al": {"Vzz_1e21_V_per_m2": 1.62, "asymmetry": 0.59, "Vzz_axis": "along a", "isotope": "27Al", "quadrupole_coupling_size_MHz": 5.74, "highest_NQR_line_MHz": 1.63}}}, "structure": {"origin_choice": 2, "cell": {"a": 4.184, "b": 4.599, "c": 8.15}, "sites": [["Ca", "2a", 0.25, 0.25, 0.1513], ["Mg", "2b", 0.25, 0.75, 0.5086], ["Al", "2a", 0.25, 0.25, 0.7393]], "relaxed_in": "r²SCAN", "starting_structure": "a calculated one from the Alexandria database"}, "ground_state": {"method": "r²SCAN", "program": "dft", "energy_above_hull_meV_per_atom": 70, "magnetic_order": "none"}, "notes_on_the_results": {"notes": ["By Löwdin's projections, Al's p orbital along the axis of Vzz holds 0.92 electrons, and the two across it 1.13 each on average. These counts move charge from anions to cations, so they compare only between sites with like neighbours, and to about 0.03 electron. In our tests such counts followed large changes of a gradient, but not always those of about 10%.", "At Ca and Mg, a coarser mesh of k-points may change the gradient by up to a quarter, or by 0.04 × 10²¹ V/m² where it is small.", "Where the asymmetry is near 1, Vzz's sign and axis say little.", "The remaining notes are on the crystal's structure and ground state.", "Another structure of this formula, one from Alexandria in space group Imma, lies 35 meV per atom below the crystal."]}, "run_times": {"this_property": ["r²SCAN single point with electric field gradients (6 atoms, 2,548 k-points): 8 s on 16 vCPUs (Intel Xeon).", "r²SCAN single point with electric field gradients (6 atoms, 1,200 k-points): 24 s on 4 vCPUs (Intel Xeon).", "r²SCAN single point (6 atoms, 540 k-points): 20 s on 4 vCPUs (Intel Xeon).", "Together these used 5.1 vCPU-minutes."]}}